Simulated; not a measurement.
{"formula": "HfTiRh2Bi2", "space_group": "Pm", "property": "Bader charges", "method": {"name": "r²SCAN, with Bader's analysis of the density", "program": "our DFT code", "known_error": "In our tests on over 100 crystals, our DFT code's and VASP's mean charges of an element differed by 0.01 e in the median, and by about 0.3 e at most, in perchlorates, where our DFT code's match a calculation with all the electrons."}, "notes": ["Sites are numbered by element in the order of the structure's list, and are given only where an element's atoms differ by 0.05 e or more.", "A Bader charge is not an oxidation state: in a salt it's usually smaller, and in an alloy it also counts how the atoms share the space.", "Our own script averages the atoms' charges, and gives any maximum of the density on a bond between two like atoms of a non-metal or metalloid to those atoms.", "The values leave out spin–orbit coupling."], "caution": "The crystal's structure or ground state is in some doubt; see the notes after the results.", "structure": {"cell": {"a": 8.918, "b": 4.463, "c": 13.377, "beta": 109.47}, "sites": [["Hf", "1a", 0, 0, 0], ["Hf", "1a", 0.2506, 0, 0.499], ["Hf", "1a", 0.5012, 0, 0.0003], ["Hf", "1b", 0.1246, 0.5, 0.7489], ["Ti", "1a", 0.7486, 0, 0.4974], ["Ti", "1b", 0.3764, 0.5, 0.2503], ["Ti", "1b", 0.6246, 0.5, 0.7473], ["Ti", "1b", 0.8748, 0.5, 0.2498], ["Rh", "1a", 0.1866, 0, 0.8745], ["Rh", "1a", 0.4396, 0, 0.3728], ["Rh", "1a", 0.6879, 0, 0.8722], ["Rh", "1a", 0.9347, 0, 0.3737], ["Rh", "1b", 0.063, 0.5, 0.1281], ["Rh", "1b", 0.3159, 0.5, 0.6241], ["Rh", "1b", 0.566, 0.5, 0.1277], ["Rh", "1b", 0.8088, 0.5, 0.6217], ["Bi", "1a", 0.1257, 0, 0.251], ["Bi", "1a", 0.3782, 0, 0.7493], ["Bi", "1a", 0.6263, 0, 0.2507], ["Bi", "1a", 0.8702, 0, 0.7455], ["Bi", "1b", 0.2518, 0.5, 0.0031], ["Bi", "1b", 0.502, 0.5, 0.4968], ["Bi", "1b", 0.7503, 0.5, 0.999], ["Bi", "1b", 0.9963, 0.5, 0.4975]], "relaxed_in": "r²SCAN", "starting_structure": "a calculated one from the Open Quantum Materials Database"}, "values": {"mean_charges_e": {"Hf": 1.66, "Ti": 1.43, "Rh": -1.34, "Bi": -0.21}, "charges_of_unlike_sites_e": {"Rh1": -1.41, "Rh2": -1.31, "Rh3": -1.33, "Rh4": -1.3, "Rh5": -1.33, "Rh6": -1.38, "Rh7": -1.34, "Rh8": -1.3, "Bi1": -0.19, "Bi2": -0.23, "Bi3": -0.16, "Bi4": -0.2, "Bi5": -0.26, "Bi6": -0.18, "Bi7": -0.23, "Bi8": -0.21}, "mean_basin_volumes_Å3": {"Hf": 15.3, "Ti": 12.0, "Rh": 22.4, "Bi": 26.7}}, "ground_state": {"method": "r²SCAN", "program": "our DFT code", "energy_above_hull_meV_per_atom": 6, "magnetic_order": "none"}, "notes_on_the_results": {"notes": ["The remaining notes are on the crystal's structure and ground state.", "Spin–orbit coupling narrows the gap in r²SCAN little, if at all. In our tests on such compounds of Pb, Bi or Po, that gap was typically 20 to 30% narrower than HSE06's, which may itself be too wide."]}, "run_times": {"this_property": ["Our DFT code, r²SCAN single point with Bader charges (24 atoms, 72 k-points): 84 s on 16 vCPUs (AMD EPYC)."]}}